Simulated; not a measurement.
{"formula": "AgGaS2", "space_group": "I-42d", "property": "relaxed structure and ground state", "method": {"name": "r²SCAN0", "program": "dft", "in_general": "The crystal is relaxed with density functional theory in a plane-wave PAW code, using r²SCAN0, a hybrid of r²SCAN with a quarter of exact exchange, with spin. DFT starts from a learned potential's guess (PET-MAD or PET-OMat) where that lies near the starting structure, and from the starting structure too where the guess goes far. A few collinear magnetic orders are tried wherever a moment survives, and the relaxation keeps the starting symmetry unless such an order lowers it. All this is at 0 K, for perfectly ordered crystals, without zero-point energy, spin–orbit coupling, a Hubbard U or long-range dispersion forces. Here r²SCAN relaxes each crystal first and searches its magnetic orders. r²SCAN0 then relaxes it again on a coarser k-mesh, and its energy is corrected to the usual mesh by the change that r²SCAN shows between the two. In HSE06, where we tested it, that leaves an error of about 2 meV per atom in an insulator, and up to 20 in a metal. Where both functionals give a crystal no moments and a gap of over 0.15 eV, and r²SCAN shows that the coarser mesh displaces its structure, that is corrected in the same way."}, "values": {"volume_Å3_per_atom": 21.44, "density_g_per_cm3": 4.68, "formation_energy_eV_per_atom": -0.729, "band_gap_eV": 3.31, "least_direct_gap_eV": 3.31, "magnetic_order": "none"}, "structure": {"cell": {"a": 5.761, "c": 10.336}, "sites": [["Ag", "4a", 0, 0, 0], ["Ga", "4b", 0, 0, 0.5], ["S", "8d", 0.2926, 0.25, 0.125]], "relaxed_in": "r²SCAN0", "starting_structure": "a measured one from the Crystallography Open Database", "before_relaxation": {"space_group": "I-42d", "cell": {"a": 5.743, "c": 10.26}, "sites": [["Ag", "4a", 0, 0, 0], ["Ga", "4b", 0, 0, 0.5], ["S", "8d", 0.28, 0.25, 0.125]]}}, "measured": ["Measured at an unlisted temperature: a = 5.743 Å and c = 10.260 Å (Hahn et al., Zeitschrift für anorganische und allgemeine Chemie, 1953; COD 1509348). The relaxed volume is 1.4% larger. In the measured cell, the relaxed fractional coordinates put every atom within 0.08 Å of its measured place."], "notes_on_the_results": {"notes": ["Relaxed AgGaS₂: space group I-42d, 8 atoms in the primitive cell, 21.44 Å³ per atom, 4.68 g/cm³", "Neighbours: Ag has 4 S at 2.57 Å [AgS₄ tetrahedron, angles 105 to 120°]. Ga has 4 S at 2.27 Å [GaS₄ tetrahedron]. S has 2 Ga at 2.27 Å (117° apart) and 2 Ag at 2.57 Å. The shortest Ag–Ag distance is 3.87 Å, Ag–Ga 3.87 Å and Ga–Ga 3.87 Å.", "Formation energy: −0.729 eV per atom, from fcc Ag (space group Fm-3m), α-Ga (space group Cmce) and orthorhombic S₈ (space group Fddd).", "Magnetism: no moments.", "r²SCAN had relaxed the crystal to 21.52 Å³ per atom.", "Band gap (r²SCAN0): 3.31 eV, direct, at Γ. On this structure r²SCAN's gap is 1.65 eV, and direct."]}, "run_times": {"this_calculation": ["r²SCAN single point, 4 runs (8 atoms): from 7 s (32 k-points) to 21 s (245 k-points) on 4 vCPUs, summing to 54 s.", "r²SCAN relaxation (8 atoms, 75 k-points, 4 steps): 13 s on 4 vCPUs (Intel Xeon 6975P-C).", "r²SCAN0 relaxation (8 atoms, 32 k-points, 4 steps): 64 s on 16 vCPUs (Intel Xeon).", "r²SCAN single point with band energies, 2 runs (8 atoms, 75 k-points): 15 s (bands at 3 k-points) and 24 s (bands at 38 k-points) on 4 vCPUs (Intel Xeon).", "r²SCAN0 single point with band energies (8 atoms, 75 k-points, bands at 2 k-points): 73 s on 16 vCPUs (Intel Xeon).", "Together these used 44 vCPU-minutes."]}}